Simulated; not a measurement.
{"property": "capture of carriers at a defect's level", "host": "monoclinic HfO₂", "formula": "HfO2", "space_group": "P2_1/c", "defect": "C on a site of O next to Ca on a site of Hf", "symbol": "C_O–Ca_Hf", "level": "(-2/-3)", "lies_on": "site 1 of O's 2 kinds (4 Hf at a mean 2.20 Å in the crystal)", "method": "Every value is calculated by DFT, and not measured, in our plane-wave PAW DFT code. Each is under its method's name: the screened hybrid HSE06; DD-r²SCAN, which is r²SCAN with a share of 1/ε∞ = 0.22 of unscreened exact exchange; the middle-range hybrid HISS; or plain r²SCAN, whose gap is too narrow. The cell has 144 sites, on r²SCAN's lattice, with one mean-value k-point and smooth cutoffs centred on 510 eV (HSE06 and HISS) and 540 eV (DD-r²SCAN and r²SCAN). Each charge's start came from a search of many sites, shapes and spins in r²SCAN and HSE06, on an earlier build. HSE06 relaxed those starts. To find two states that a downhill path joins, one charge's structure is then given the other charge and relaxed. Each method relaxed both states at those spins, and followed each along the line through the minima, with closed shells kept unpolarised. Lower electronic states were searched for at both minima's structures, and not at the other points. The points take a looser SCF tolerance than the default, which moved a test's energy by under 0.2 meV. Where the carrier leaves its orbital on the defect, the difference of the two curves is extended as a straight line. Levels have Kumagai and Oba's correction (Phys. Rev. B 89, 195205), and count from that method's own band edges. The ions beyond the cell are added, as a second vibration that a point charge displaces, to the relaxation energies, Huang–Rhys factors, light, barriers and cross-sections. Cross-sections follow Alkauskas, Yan and Van de Walle (Phys. Rev. B 90, 075202), on each method's anharmonic curves. All take HSE06's electron–phonon coupling with the bands within 26 meV of the edge, uncorrected for the cell's charge, and a point charge's Sommerfeld factor at HSE06's harmonic mean mass. That analysis is by our own code. There is no spin–orbit coupling, dispersion term, vibrational entropy or narrowing of the gap by vibrations.", "lab_check": {"result": "This kind missed most of the marks that were set before it was compared with measurements. Only its levels passed. The figures are HSE06's, mostly for Si, Ge and GaN, and no gate oxide or silicon nitride was checked.", "levels": "Passed in HSE06 and DD-r²SCAN, and missed in the other two. 55 of 57 were found, and missed by 0.13 eV on average (10% of the gap), and by up to 0.67. DD-r²SCAN's missed by 0.13, HISS's by 0.18 and r²SCAN's by 0.28. Differences within a host missed by 0.14 eV, which is 90% of their mean size, though those over 0.2 eV had the right sign in 93% of pairs. The only three in oxides (Ga₂O₃ and ZnO) were all about 0.4 eV too shallow (34 to 71% of their depth). HSE06's gaps of GaN and AlN are 8% too narrow, and the other hybrids' 5 to 16% too wide. Oxides' gaps may be further off.", "relaxation_energies": "Missed. 20 were too large by 0.17 eV on average (53% of the measured mean), as an offset and not a factor, and the other hybrids' were larger still. In GaN about 0.07 eV of that comes from how the measured ones are defined. Changes within a host were good to 28%, and those over 0.1 eV had the right sign in 96% of pairs. Ten phonon energies were 37% too low, largely as they leave out the ions beyond the cell.", "light": "Missed. All 16 energies were too low, by 0.45 eV on average (17%; DD-r²SCAN's missed by 12% and HISS's by 11%) and by up to 1.3 in ZnO, though changes over 0.2 eV within a host all had the right sign. Ten widths in GaN were within 11% on average, but their order was unreliable.", "cross_sections": "Missed badly. 30 of 44 got a value. The 16 that release under three times their relaxation energy were off by a median factor of 10, and by up to 10⁵. The other 14 were off by a median factor of about 6,000, and by up to 10¹⁰ or more, nearly all too low, as were all 7 at attractive centres.", "barriers": "Missed. The cross-sections' own had a value for only 11, which missed by 0.02 eV on average, or as much as their size. Of the 16 classical barriers on the curves, 8 were under 0.1 eV, and the rest were 0.12 to 2.3 eV. So a high barrier or a small cross-section here doesn't show that the real capture is slow."}, "known_error": "A random sample, of 69 levels of 25 defects, was repeated in HSE06 in a cell about twice as large, at one k-point. In gaps over 2 eV the levels moved by 0.3% of the gap on average, the relaxation energies by 1.5% of their mean and the barriers by 5% of theirs. In narrower gaps those were 1.3%, 7% and 27%, the last mostly in a few cases. Cross-sections typically moved under twofold, but at worst by over 10⁵ (in Ge). By the later, fuller set of those repeats, about one in nine distances between the minima, and one in seven Huang–Rhys factors, moved by 10% or more. Searching 26 crossings in all coordinates changed their barriers by about 20% of their mean, and lowered 5 by over 0.1 eV. In a small cell, VASP's HSE06 repeated 172 sums of the two relaxation energies to 0.3% of their mean in the wider gaps, and to 0.5% in the narrower. In one more it ended in another electronic state, and was 55% higher. A barrier that rests on an extended curve is rough. Searching 61 defects again, with three times the random moves, found a lower state at 7 of their 183 stable charges (4%).", "definitions": "Q is the mass-weighted distance along the straight line from the higher charge's minimum (x = 0) to the lower's (x = 1). A charge's relaxation energy is its energy at the other's structure above its own minimum. Its phonon energy is from the cell's curvature along Q about that minimum, and its Huang–Rhys factor counts the phonons in its relaxation. A barrier on the curves is the least classical energy at which the two states meet, with the carrier at its band's edge. Tunnelling or a crossing off the line can make a real activation energy far lower, and a repulsive centre's field adds to it. Marcus's is (released − λ)²/4λ, for the mean relaxation energy λ, where the two are within twofold. A capture is inverted if it releases more than the final charge's relaxation energy. Light's energies are vertical ones, between the level and that band's edge. They're given where they lie in the gap and both charges keep the carrier on the defect, and don't show that it glows. A width is at half height, for a Gaussian. It takes one vibration along the line for all those in the cell, and so is narrower than they would give wherever soft and stiff ones both take part. A cross-section is for direct capture by many phonons alone, into one final structure, and is the coefficient over √(3kT/m), with the density-of-states mass. It leaves out capture through excited or hydrogen-like states, other vibrations, Auger capture and light, so a real one can be far larger. The carrier is taken to be in its band, though many oxides trap holes by themselves. A host's atom between the sites, with an empty site beside it, has sometimes just swung aside by about 1 Å, with its bonds whole. A small v is a vacancy.", "notes_with_values_in_HSE06_unless_they_name_another_method": ["In this host HSE06 traps a hole with no defect, about 0.11 eV from its band's edge. So a defect binds one only by as much as its level is deeper than that.", "Some of these results are doubtful; see the notes after them."], "band_gap_eV": {"HSE06": 5.72, "DD-r²SCAN": 6.58, "HISS": 6.58, "r²SCAN": 4.59}, "level_above_valence_band_eV": {"HSE06": 2.97, "DD-r²SCAN": 3.31, "HISS": 3.59, "r²SCAN": 2.14}, "distance_between_the_minima_u½Å": {"HSE06": 2.54, "DD-r²SCAN": 2.52, "HISS": 2.58, "r²SCAN": 2.42}, "longest_move_of_an_atom_Å": {"HSE06": 0.18, "DD-r²SCAN": 0.16, "HISS": 0.15, "r²SCAN": 0.19}, "part_of_each_relaxation_energy_from_ions_beyond_the_cell_eV": 0.28, "states": [{"charge": -2, "net_spin_μB": 0, "structure_in_HSE06": "One C lies 0.30 Å from a 4-fold site of O, with 3 Hf at 2.19 to 2.27 Å, 6 O at 2.57 to 2.80 Å and 1 Ca at 2.60 Å. One Ca lies on a 7-fold site of Hf, with 6 O at 2.16 to 2.35 Å and 1 C at 2.60 Å. Those two atoms are 2.60 Å apart.", "relaxation_energy_eV": {"HSE06": 0.98, "DD-r²SCAN": 1.0, "HISS": 1.06, "r²SCAN": 0.88}, "phonon_energy_meV": {"HSE06": 30, "DD-r²SCAN": 31, "HISS": 31, "r²SCAN": 29}, "Huang_Rhys_factor": {"HSE06": 26.0, "DD-r²SCAN": 27.0, "HISS": 28.0, "r²SCAN": 24.0}}, {"charge": -3, "net_spin_μB": 1, "structure_in_HSE06": "One C lies on a 4-fold site of O, with 3 Hf at 2.12 to 2.16 Å, 1 Ca at 2.41 Å and 2 O at 2.67 to 2.74 Å. One Ca lies on a 7-fold site of Hf, with 6 O at 2.20 to 2.38 Å and 1 C at 2.41 Å. Those two atoms are 2.41 Å apart.", "relaxation_energy_eV": {"HSE06": 1.05, "DD-r²SCAN": 1.06, "HISS": 1.1, "r²SCAN": 0.98}, "phonon_energy_meV": {"HSE06": 32, "DD-r²SCAN": 32, "HISS": 32, "r²SCAN": 32}, "Huang_Rhys_factor": {"HSE06": 28.0, "DD-r²SCAN": 28.0, "HISS": 29.0, "r²SCAN": 25.0}}], "electron_capture": {"reaction": "C_O–Ca_Hf(-2) + e⁻ → C_O–Ca_Hf(-3)", "centre": "repulsive", "energy_released_eV": {"HSE06": 2.75, "DD-r²SCAN": 3.27, "HISS": 2.99, "r²SCAN": 2.44}, "Marcus's_barrier_eV": {"HSE06": 0.74, "DD-r²SCAN": 1.22, "HISS": 0.84, "r²SCAN": 0.62}, "emitted_light_eV": {"HSE06": 1.7, "DD-r²SCAN": 2.21, "HISS": 1.89, "r²SCAN": 1.47}, "its_width_at_0_K_eV": {"HSE06": 0.52, "DD-r²SCAN": 0.52, "HISS": 0.53, "r²SCAN": 0.51}, "absorbed_light_that_frees_the_carrier_eV": {"HSE06": 3.73, "DD-r²SCAN": 4.27, "HISS": 4.05, "r²SCAN": 3.32}, "direct_multiphonon_cross_section_at_300_K_cm²": {"HSE06": "under 1e-24", "DD-r²SCAN": "under 1e-24", "HISS": "under 1e-24", "r²SCAN": 1.3e-23}, "in_HSE06": {"coupling_eV_per_u½Å": 0.021, "coupling_taken_at": "C_O–Ca_Hf(-3)", "Sommerfeld_factor_at_300_K": 0.00016}}, "hole_capture": {"reaction": "C_O–Ca_Hf(-3) + h⁺ → C_O–Ca_Hf(-2)", "centre": "attractive", "energy_released_eV": {"HSE06": 2.97, "DD-r²SCAN": 3.31, "HISS": 3.59, "r²SCAN": 2.14}, "Marcus's_barrier_eV": {"HSE06": 0.94, "DD-r²SCAN": 1.26, "HISS": 1.45, "r²SCAN": 0.4}, "emitted_light_eV": {"HSE06": 1.99, "DD-r²SCAN": 2.31, "HISS": 2.52, "r²SCAN": 1.26}, "its_width_at_0_K_eV": {"HSE06": 0.49, "DD-r²SCAN": 0.5, "HISS": 0.51, "r²SCAN": 0.47}, "absorbed_light_that_frees_the_carrier_eV": {"HSE06": 4.02, "DD-r²SCAN": 4.37, "HISS": 4.69, "r²SCAN": 3.12}, "doubts_on_the_cross_section": "In HSE06 the capture releases over three times its relaxation energy, where one vibration gives far too little, and other routes usually take over. With the coupling at C_O–Ca_Hf(-3) instead, HSE06 gives under 1e-24 cm². An attractive centre often captures much faster through its hydrogen-like states.", "direct_multiphonon_cross_section_at_300_K_cm²": {"HSE06": 3.1e-23, "DD-r²SCAN": "under 1e-24", "HISS": "under 1e-24", "r²SCAN": 3.3e-18}, "in_HSE06": {"coupling_eV_per_u½Å": 0.014, "coupling_taken_at": "C_O–Ca_Hf(-2)", "Sommerfeld_factor_at_300_K": 45.0, "coefficient_at_300_K_cm³_per_s": 2.1e-16, "cross_section_cm²": {"150 K": 3.5e-24, "450 K": 4.7e-22}, "its_activation_energy_near_300_K_eV": 0.14}}, "agreement_between_methods": {"the_level_lies": {"in the gap's upper half": "HSE06, DD-r²SCAN and HISS", "in the gap's lower half": "r²SCAN"}, "the_lower_barrier_on_the_curves_is": {"the electron's": "HSE06, DD-r²SCAN, HISS and r²SCAN"}, "the_electron's_capture_is": {"inverted": "HSE06, DD-r²SCAN, HISS and r²SCAN"}, "the_hole's_capture_is": {"inverted": "HSE06, DD-r²SCAN, HISS and r²SCAN"}, "range_of_λ_among_the_hybrids_as_percent_of_its_mean": 6}, "atoms_in_HSE06": {"orbital_that_takes_the_carrier": "By Löwdin's projections at x = 0.5 and one k-point, which can make like atoms differ, it has 64% on C1 (mostly p), and 1% on the half of the atoms that is furthest from the defect.", "bonds_and_near_distances_that_change_most_Å_from_-2_to_-3": ["C1–Ca1 2.599 → 2.412", "Hf3–C1 2.266 → 2.164", "Hf1–C1 2.187 → 2.118", "Hf2–O11 2.078 → 2.136", "Hf1–O10 2.128 → 2.186", "Hf3–O12 2.087 → 2.138"], "columns": "atom | place at x = 0, in Å from the defect's middle | move to x = 1, in Å | moments at x = 0 and 1, in μB | Bader charges likewise", "nearest_atoms": ["C1 | 0.70 -0.62 0.91 | -0.10 0.05 -0.06 | 0.00 0.57 | -1.18 -1.60", "Ca1 | -0.70 0.62 -0.91 | 0.03 -0.03 0.05 | 0.00 0.08 | 1.58 1.56", "O1 | -2.56 1.66 -1.21 | 0.02 0.01 0.00 | 0.00 0.00 | -1.35 -1.35", "Hf1 | 1.12 1.08 2.22 | -0.02 -0.07 -0.05 | 0.00 0.06 | 2.64 2.61", "O2 | -1.83 -1.08 -0.08 | -0.09 0.01 -0.03 | 0.00 0.02 | -1.34 -1.34", "Hf2 | 1.53 -2.06 -0.53 | -0.03 0.05 0.07 | 0.00 0.05 | 2.67 2.65", "Hf3 | -1.14 -1.63 1.77 | 0.04 0.03 -0.06 | 0.00 0.06 | 2.67 2.63", "O3 | 0.05 2.10 0.66 | -0.01 0.08 -0.01 | 0.00 0.02 | -1.40 -1.40", "O4 | -1.47 -0.14 -2.92 | 0.01 -0.01 0.01 | 0.00 0.00 | -1.35 -1.35", "O5 | 0.52 2.19 -2.12 | 0.01 -0.01 0.00 | 0.00 0.00 | -1.40 -1.40", "O6 | 0.99 -0.65 -1.96 | 0.03 -0.01 -0.04 | 0.00 0.02 | -1.40 -1.41", "O7 | 2.21 -2.61 1.47 | 0.12 -0.14 -0.03 | 0.00 0.03 | -1.33 -1.36", "O8 | 0.01 -0.59 3.45 | -0.01 0.01 0.01 | 0.00 0.03 | -1.40 -1.40", "O9 | 2.85 -0.09 2.47 | 0.02 -0.01 0.01 | 0.00 0.01 | -1.35 -1.36", "O10 | 1.87 1.64 4.13 | 0.00 -0.02 -0.01 | 0.00 0.00 | -1.37 -1.37", "O11 | 2.72 -3.65 -1.15 | 0.00 0.03 -0.02 | 0.00 0.00 | -1.37 -1.37", "O12 | -2.87 -2.76 1.48 | -0.01 -0.01 -0.01 | 0.00 0.00 | -1.36 -1.37"]}, "curves_in_HSE06": {"columns": "x | Q in u½Å | the cell's energy in eV above its own minimum, of C_O–Ca_Hf(-2) | of C_O–Ca_Hf(-3). Brackets mark a point that the curve leaves out, as one charge's electrons are changing their state there or before it, and a dash one that wasn't obtained.", "points": ["-1.93 | -4.90 | 2.591 | (5.746)", "-1.41 | -3.58 | 1.397 | 4.346", "-0.92 | -2.34 | 0.600 | 2.805", "-0.45 | -1.14 | 0.141 | 1.600", "0.00 | 0.00 | 0.000 | 0.768", "0.25 | 0.64 | 0.044 | 0.433", "0.50 | 1.27 | 0.175 | 0.193", "0.75 | 1.91 | 0.393 | 0.048", "1.00 | 2.54 | 0.695 | 0.000", "1.43 | 3.62 | 1.402 | 0.142", "1.87 | 4.77 | 2.403 | 0.603", "2.33 | 5.92 | 3.663 | 1.405", "2.80 | 7.11 | 5.218 | 2.607"]}, "host_crystal": {"primitive_cell_Å": ["5.1136 0.0000 -0.0068", "0.0000 5.1816 0.0000", "-0.8647 0.0000 5.2237"], "supercell_matrix": [[-1, 2, -1], [1, 2, 1], [2, -1, -1]], "nearest_image_Å": 12.4, "means_over_directions_in_r²SCAN": {"optical_permittivity": 4.55, "static_permittivity": 17.6, "mean_longitudinal_optical_phonon_meV": 83}, "masses_of_one_band_and_valley_in_HSE06": {"electron": {"density_of_states": 1.6, "harmonic_mean": 1.3}, "hole": {"density_of_states": 3.1, "harmonic_mean": 2.7}}}, "notes_on_the_results": {"notes_with_values_in_HSE06_unless_they_name_another_method": ["This C_O–Ca_Hf(-2) lies 0.79 eV above the lowest that was found at that charge, which lies on site 2 of O's 2 kinds (3 Hf at a mean 2.08 Å in the crystal). The level between the two charges' lowest states, which needs a change of site, is at 3.76 eV from the valence band's edge.", "C_O–Ca_Hf(-2) is never the lowest charge (a negative U), by at least 0.01 eV: -1 and -3 are equal at 3.77 eV from the valence band's edge, though their lowest states and its own aren't all on one kind of site.", "At its own structure C_O–Ca_Hf(-2) has a lower electronic state than the one whose values are given: by 0.15 eV in HSE06 (net spin 0 μB), 0.32 eV in DD-r²SCAN (net spin 0 μB), 0.22 eV in HISS (net spin 0 μB) and 0.24 eV in r²SCAN (net spin 0 μB).", "At the other charge's structure C_O–Ca_Hf(-2) has a lower electronic state than the one whose values are given: by 0.37 eV in HSE06 (net spin 2 μB), 0.52 eV in DD-r²SCAN (net spin 2 μB), 0.47 eV in HISS (net spin 2 μB) and 0.38 eV in r²SCAN (net spin 2 μB).", "In the search for starts this pair at -3 lay above its separated parts at every Fermi level, so there it isn't bound, and would last only while they can't move."]}, "run_times": ["HSE06 relaxation and search for lower electronic states in our DFT code, 4 runs (144 atoms): 43 to 278 s each on one H100.", "HSE06 in our DFT code: both charges' relaxations, the points of both curves, and the searches for lower electronic states (144 atoms): 543 s on one H100.", "HSE06 relaxation of the perfect supercell, and band edges in the primitive cell, in our DFT code (144 atoms): 19 s on one H200.", "HSE06 electron–phonon couplings with the band edges in our DFT code (144 atoms): 173 s on one H100.", "DD-r²SCAN in our DFT code: both charges' relaxations, the points of both curves, and the searches for lower electronic states (144 atoms): 757 s on one H100.", "DD-r²SCAN relaxation of the perfect supercell, and band edges in the primitive cell, in our DFT code (144 atoms): 17 s on one H200.", "HISS in our DFT code: both charges' relaxations, the points of both curves, and the searches for lower electronic states (144 atoms): 699 s on one H100.", "HISS relaxation of the perfect supercell, and band edges in the primitive cell, in our DFT code (144 atoms): 49 s on one H200.", "r²SCAN in our DFT code: both charges' relaxations, the points of both curves, and the searches for lower electronic states (144 atoms): 2,827 s on 32 vCPUs (AMD EPYC 9755).", "r²SCAN relaxation of the perfect supercell, and band edges in the primitive cell, in our DFT code (144 atoms): 20 s on 32 vCPUs (AMD EPYC)."]}